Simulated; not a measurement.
{"formula": "Ag5Pd2F12", "space_group": "P-1", "property": "magnetic ground state among collinear orders", "method": {"name": "r²SCAN", "program": "dft", "known_error": "On insulators without a U in our tests, it told rightly whether a magnet has a net moment or is an antiferromagnet in 124 of 135, missed measured ordered moments by 0.4 μB on average, and gave an order to 9 of 22 that really have none. Its competing phases and elements may have used any of our builds. Put on one zero, their energies agreed within 0.13 meV per atom in nine of ten, but about one magnetic run in fifty ended in another state."}, "notes": ["The moments are spins alone, and a site's is that within a sphere whose radius is about 0.4 of its atom's shortest bond.", "A label such as Ag1 counts that element's sites, in the structure's order."], "caution": "Some of these results are doubtful; see the notes after them.", "structure": {"cell": {"a": 6.393, "b": 6.991, "c": 7.39, "alpha": 74.31, "beta": 89.75, "gamma": 62.83}, "sites": [["Ag", "1a", 0, 0, 0], ["Ag", "2i", 0.2937, 0.4144, 0.1059], ["Ag", "2i", 0.3015, 0.3963, 0.7103], ["Pd", "2i", 0.2527, 0.0004, 0.4971], ["F", "2i", 0.0153, 0.0084, 0.6749], ["F", "2i", 0.0956, 0.3285, 0.4039], ["F", "2i", 0.0987, 0.2637, 0.9472], ["F", "2i", 0.3626, 0.7359, 0.0545], ["F", "2i", 0.4237, 0.6726, 0.5909], ["F", "2i", 0.4873, 0.9935, 0.313]], "relaxed_in": "r²SCAN", "starting_structure": "a calculated one from the Alexandria database"}, "values": {"magnetic_order": "antiferromagnetic", "kind_of_order_is_decided_in_this_method": true, "net_moment_μB_per_formula_unit": 0.0, "site_moments_μB": {"Ag1": [0.48, -0.48], "Pd": [0.64, -0.64], "F1": [0.07, -0.07], "F6": [0.12, -0.12], "F4": [0.08, -0.08], "F3": [0.09, -0.09]}, "list_of_orders": [{"order": "spins opposed in all of the Pd–Pd pairs at 3.17 Å, none at 3.19 Å, none of the Ag–Pd pairs at 4.05 Å, half of the Pd–Pd pairs at 6.21 Å and half of the Ag–Pd pairs at 6.40 Å", "energy_meV_per_magnetic_atom": -6.3}, {"order": "the ground state's order (spins opposed in none of the Pd–Pd pairs at 3.17 Å, all at 3.19 Å, half of the Ag–Pd pairs at 4.05 Å, half of the Pd–Pd pairs at 6.21 Å and none of the Ag–Pd pairs at 6.40 Å)", "energy_meV_per_magnetic_atom": -6.1}, {"order": "spins opposed in none of the Pd–Pd pairs at 3.17 Å, all at 3.19 Å, half of the Ag–Pd pairs at 4.05 Å, half of the Pd–Pd pairs at 6.21 Å and all of the Ag–Pd pairs at 6.40 Å", "energy_meV_per_magnetic_atom": -5.6}, {"order": "parallel spins", "energy_meV_per_magnetic_atom": 0}]}, "ground_state": {"method": "r²SCAN", "program": "dft", "energy_above_hull_meV_per_atom": 53}, "notes_on_the_results": {"notes": ["By their coarse meshes of k-points, the list's energies can be several meV off.", "The crystal's relaxation began in space group C2/m with 19 atoms in the primitive cell, and didn't keep that symmetry.", "Spins are parallel out to 3.16 Å, and opposed in all of the Pd–Pd pairs at 3.23 Å and in none of the Ag1–Pd pairs at 4.02 Å. The spins form (1 0 −1) layers 1.2 to 2.4 Å apart, three up and three down.", "This is the lowest state found from 14 collinear starts. The list's distances and energies, per magnetic atom, are from rougher runs with fewer k-points, on the structure to which parallel spins first relaxed. With the two compared states relaxed and with the full k-points, this state lies 6.7 meV per magnetic atom below parallel spins. The order that is lowest in the list has no final run to set against this one, so the pattern of the opposed spins is in doubt. The list leaves out further states, from −2.5 up. The atoms that count as magnetic here are 1/5 of the Ag and all of the Pd.", "Parallel spins gain 16.1 meV per magnetic atom by a distortion that changes the crystal's symmetry, to which an opposed order led, and the comparison allows for that.", "Without a U, the gap in r²SCAN of a compound with moments on an open d shell can be several times too narrow."]}}